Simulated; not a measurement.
{"material": "amorphous SiO₂/largely crystalline HfO₂ with an oxide layer of 50% B and 50% La", "family": "dipole layers between amorphous silica and largely crystalline hafnia", "design": {"dopant": "B", "codopant": "La", "share": 50}, "added_cations_1e14_per_cm2": {"B": 3.63, "La": 3.63}, "method": "Learned potentials made this structure. NEP89 quenched the two films, and PET-MAD relaxed them, and then, with every mass set to 25 u, melted the middle of the stack at 5000 K, held it at 3200 K for 4.5 ps, cooled it to 1400 K in 9 ps and then to 100 K, and relaxed it. r²SCAN at 500 eV (PAW, Γ point, dipole correction) then relaxed it for up to 12 steps, towards 0.12 eV/Å. Atoms tagged 0 stayed where the potentials put them, and those tagged 2 moved as one body. The undoped stacks' and crystalline oxides' values were calculated beforehand in the DFT code, with the same PAW files. A threshold shift is the vacuum step of a blank, which is the same stack with a layer of HfO₂, less this stack's.", "check_against_measurements": "This method missed its check: for six elements, differences between mean shifts were 0.32 V off, where 0.25 was allowed and predicting no change gives 0.44. That supports a large change's direction, and not its size. The other quantities are unchecked.", "limits": "There is no silicon channel, gate metal or fixed charge, and the layer was put at the interface by hand. The potentials have no explicit long-range electrostatics. PET-MAD's energies favour large dipoles more than r²SCAN's do, so it probably exaggerates differences between layers. The slab's free faces can set its gap. The melt's height is fixed by an assumed volume for each oxide, which the added thickness mostly repeats.", "note": "This is one small glass. Its step scatters from glass to glass by 0.6 to 1.2 V, depending on the layer, so only the mean of many is a prediction. A state's shares are as the DFT code divides it among the atoms, and another division would give other shares.", "zero_of_the_shifts": "The blank only adds HfO₂ to HfO₂, which should shift nothing, yet its vacuum step lies 0.26 ± 0.05 V from that of the stack with no layer, for an unknown cause. So the zero of these shifts is unsure by about that much, and those from the blank were mostly more negative than the measured ones.", "threshold_shift_of_all_cells_V": {"mean": -0.439, "standard_error": 0.071, "cells": 127, "mean_from_the_stack_with_no_layer": -0.179}, "r2SCAN": {"vacuum_step_hafnia_less_silica_eV": -1.447, "slab_gap_eV": 3.856, "highest_filled_state_shares": {"O": 0.95, "Si": 0.0, "Hf": 0.01, "B": 0.03, "La": 0.01}, "lowest_empty_state_shares": {"O": 0.39, "Si": 0.0, "Hf": 0.54, "B": 0.0, "La": 0.07}, "threshold_shift_V": -0.171, "largest_force_left_eV_per_angstrom": 0.055, "dopants": {"B": {"effective_coordination_number": 3.37, "oxygen_bond_angstrom": 1.417, "share_of_its_oxygens_on_Si": 0.17, "share_of_its_oxygens_on_Hf": 0.58}, "La": {"effective_coordination_number": 6.14, "oxygen_bond_angstrom": 2.481, "share_of_its_oxygens_on_Si": 0.21, "share_of_its_oxygens_on_Hf": 0.75}}, "Si_O_Si_bridges": 43, "oxygens_on_one_Si": 10, "O_O_bonds": 0}, "structure_from_the_learned_potentials": {"cell_angstrom": [10.5, 10.5, 30.0], "elements": "O O O O O O Si Si O Si Si O Si Si O O O Si O O O O O Si O Si O O O O O O Si O O Si Si Si O Si O O O O Si O O O Si O O Si Si Si O Si O O O Si O Si O O O Si O O O Si O O O Hf O Hf O O Hf O O O O O Hf Hf O O O O O O Hf O Hf O O O O Hf O O O O O O Hf Hf Hf Hf O O Hf O O O Hf Hf O O O Hf O O O Hf Hf Hf O Hf O O O Hf Hf O O Hf O O O O O Hf B O O O O La O B B O O O La B O O O La La O", "tags": "01001011010111000000111110000110010111011001010100001110001000111111111121122112221212221211211211112221111212112222212221212222212112111211211111111111111111111111", "positions_angstrom": [[6.141, 8.973, 7.747], [10.46, 3.599, 12.931], [9.391, 1.949, 9.507], [10.166, 5.298, 6.701], [0.862, 7.739, 10.385], [6.963, 2.756, 8.86], [8.342, 3.215, 9.63], [0.05, 7.283, 14.67], [1.742, 6.793, 5.929], [4.603, 8.911, 10.929], [8.683, 5.002, 7.307], [8.566, 0.056, 11.485], [9.781, 3.045, 14.332], [3.26, 10.026, 13.381], [5.403, 3.307, 6.902], [3.148, 7.397, 8.106], [1.824, 9.548, 8.43], [3.17, 6.574, 6.701], [3.683, 3.306, 8.88], [4.172, 9.455, 9.496], [6.02, 9.529, 11.424], [8.617, 9.625, 18.594], [9.464, 6.1, 11.135], [3.452, 3.438, 10.467], [4.687, 7.306, 10.754], [0.199, 6.823, 6.451], [8.494, 9.266, 7.023], [4.538, 7.1, 5.973], [6.724, 8.22, 5.452], [4.118, 2.31, 11.419], [2.558, 3.398, 13.314], [7.877, 6.436, 7.086], [0.592, 8.653, 9.017], [1.854, 3.378, 10.821], [10.077, 9.801, 9.5], [9.017, 0.39, 9.966], [0.38, 6.757, 11.605], [7.73, 7.039, 13.845], [7.638, 0.006, 9.261], [8.104, 5.31, 11.549], [3.428, 9.447, 11.879], [3.407, 5.007, 6.953], [8.854, 4.558, 8.881], [1.432, 5.568, 11.982], [5.357, 8.448, 6.39], [7.891, 5.59, 13.123], [4.016, 9.436, 6.732], [5.065, 3.308, 13.87], [8.147, 7.855, 6.241], [7.968, 3.675, 6.622], [6.979, 1.038, 6.914], [7.304, 10.127, 7.735], [3.972, 2.517, 13.036], [5.246, 5.854, 10.341], [7.872, 8.208, 12.704], [4.506, 4.257, 7.868], [0.11, 7.644, 7.853], [5.345, 5.358, 8.782], [8.923, 7.174, 14.945], [3.329, 9.028, 8.181], [9.567, 7.525, 5.473], [6.842, 2.643, 7.25], [8.166, 3.714, 11.161], [1.782, 10.484, 16.89], [4.1, 0.956, 13.578], [7.397, 9.674, 12.234], [4.181, 4.811, 10.983], [3.85, 8.855, 14.299], [6.783, 5.867, 10.812], [1.399, 3.973, 12.277], [0.254, 7.471, 13.068], [1.777, 10.451, 13.72], [10.386, 3.619, 24.546], [0.516, 0.208, 15.23], [3.529, 4.195, 18.479], [10.384, 10.309, 23.021], [5.135, 9.191, 22.734], [7.129, 4.942, 20.805], [1.882, 7.724, 20.606], [5.134, 6.469, 22.534], [5.135, 3.939, 22.724], [6.883, 3.62, 24.544], [5.821, 2.643, 19.908], [8.634, 9.194, 22.728], [5.125, 0.89, 20.334], [6.884, 5.058, 23.015], [10.387, 6.425, 24.486], [10.382, 1.176, 24.498], [10.18, 4.894, 20.801], [1.634, 9.189, 22.729], [3.266, 1.463, 19.184], [3.33, 4.815, 20.912], [1.634, 7.717, 24.118], [3.808, 7.841, 20.328], [5.034, 4.484, 19.87], [8.636, 3.944, 22.732], [1.554, 9.394, 19.501], [8.697, 3.825, 18.301], [8.422, 1.517, 18.324], [4.88, 7.895, 15.643], [5.142, 1.218, 22.537], [8.635, 6.472, 22.532], [3.382, 8.865, 24.548], [6.899, 10.454, 20.902], [1.542, 6.427, 19.241], [6.967, 2.896, 16.939], [9.821, 5.021, 16.915], [1.635, 2.47, 24.123], [5.532, 7.866, 19.373], [5.134, 7.718, 24.121], [0.424, 2.233, 15.121], [7.11, 0.009, 16.947], [10.387, 5.056, 23.015], [3.385, 6.422, 24.49], [1.639, 6.466, 22.532], [10.383, 8.866, 24.545], [3.384, 10.303, 23.02], [8.702, 6.173, 20.185], [6.884, 6.426, 24.489], [6.885, 8.867, 24.547], [8.636, 1.224, 22.537], [3.504, 0.682, 17.365], [1.636, 3.937, 22.728], [0.982, 4.247, 17.599], [3.386, 3.617, 24.545], [3.386, 5.055, 23.015], [8.634, 7.722, 24.117], [5.136, 2.472, 24.119], [3.387, 1.175, 24.489], [8.63, 9.342, 20.486], [1.631, 1.217, 22.54], [7.301, 7.766, 20.326], [4.909, 10.072, 16.33], [6.885, 10.309, 23.022], [1.8, 4.41, 19.478], [10.0, 7.838, 20.508], [9.228, 6.464, 18.208], [8.635, 2.471, 24.123], [3.763, 6.425, 16.096], [10.213, 0.157, 20.912], [6.889, 1.177, 24.497], [9.512, 10.448, 13.934], [3.872, 2.23, 16.308], [1.684, 0.771, 20.354], [8.473, 0.729, 13.785], [5.992, 8.332, 17.417], [9.123, 4.137, 15.302], [0.88, 2.589, 19.98], [7.186, 0.176, 13.533], [9.009, 2.675, 20.451], [0.628, 6.016, 15.543], [7.973, 2.737, 17.771], [8.418, 0.174, 17.569], [5.57, 6.046, 18.831], [3.424, 10.477, 21.049], [9.542, 0.044, 16.714], [2.9, 4.4, 16.065], [5.953, 9.802, 17.341], [0.578, 8.572, 15.462], [6.324, 7.154, 14.578], [8.458, 2.097, 13.967], [6.058, 1.759, 15.24], [0.139, 8.548, 17.759], [5.258, 10.168, 18.68]]}, "structure_after_r2SCAN": {"cell_angstrom": [10.5, 10.5, 30.0], "elements": "O O O O O O Si Si O Si Si O Si Si O O O Si O O O O O Si O Si O O O O O O Si O O Si Si Si O Si O O O O Si O O O Si O O Si Si Si O Si O O O Si O Si O O O Si O O O Si O O O Hf O Hf O O Hf O O O O O Hf Hf O O O O O O Hf O Hf O O O O Hf O O O O O O Hf Hf Hf Hf O O Hf O O O Hf Hf O O O Hf O O O Hf Hf Hf O Hf O O O Hf Hf O O Hf O O O O O Hf B O O O O La O B B O O O La B O O O La La O", "tags": "01001011010111000000111110000110010111011001010100001110001000111111111121122112221212221211211211112221111212112222212221212222212112111211211111111111111111111111", "positions_angstrom": [[6.141, 8.973, 7.747], [10.528, 3.656, 12.966], [9.391, 1.949, 9.507], [10.166, 5.298, 6.701], [0.881, 7.754, 10.383], [6.963, 2.756, 8.86], [8.344, 3.218, 9.638], [0.152, 7.367, 14.692], [1.742, 6.793, 5.929], [4.678, 8.956, 10.93], [8.683, 5.002, 7.307], [8.619, 0.098, 11.496], [9.905, 3.117, 14.395], [3.383, 10.134, 13.416], [5.403, 3.307, 6.902], [3.148, 7.397, 8.106], [1.824, 9.548, 8.43], [3.17, 6.574, 6.701], [3.683, 3.306, 8.88], [4.172, 9.455, 9.496], [6.101, 9.577, 11.426], [8.865, 9.797, 18.688], [9.488, 6.133, 11.168], [3.479, 3.471, 10.472], [4.763, 7.352, 10.758], [0.199, 6.823, 6.451], [8.494, 9.266, 7.023], [4.538, 7.1, 5.973], [6.724, 8.22, 5.452], [4.206, 2.394, 11.443], [2.643, 3.484, 13.326], [7.877, 6.436, 7.086], [0.592, 8.653, 9.017], [1.889, 3.376, 10.851], [10.077, 9.801, 9.5], [9.024, 0.395, 9.961], [0.414, 6.787, 11.619], [7.811, 7.088, 13.868], [7.638, 0.006, 9.261], [8.127, 5.333, 11.564], [3.558, 9.502, 11.936], [3.407, 5.007, 6.953], [8.854, 4.558, 8.881], [1.473, 5.598, 11.957], [5.357, 8.448, 6.39], [7.904, 5.634, 13.138], [4.016, 9.436, 6.732], [5.159, 3.435, 13.878], [8.147, 7.855, 6.241], [7.968, 3.675, 6.622], [6.979, 1.038, 6.914], [7.304, 10.127, 7.735], [4.064, 2.622, 13.06], [5.27, 5.884, 10.334], [7.941, 8.265, 12.734], [4.506, 4.257, 7.868], [0.11, 7.644, 7.853], [5.345, 5.358, 8.782], [9.03, 7.199, 14.942], [3.329, 9.028, 8.181], [9.567, 7.525, 5.473], [6.842, 2.643, 7.25], [8.193, 3.733, 11.172], [2.058, 10.556, 16.855], [4.205, 1.073, 13.62], [7.461, 9.733, 12.269], [4.167, 4.874, 10.964], [3.984, 9.018, 14.397], [6.81, 5.865, 10.802], [1.462, 4.015, 12.294], [0.346, 7.512, 13.082], [1.88, 10.537, 13.696], [10.679, 3.882, 24.647], [0.688, 0.294, 15.256], [3.782, 4.428, 18.58], [10.678, 10.572, 23.121], [5.428, 9.454, 22.834], [7.431, 5.159, 20.909], [2.173, 7.973, 20.694], [5.427, 6.732, 22.635], [5.428, 4.202, 22.825], [7.176, 3.883, 24.644], [6.047, 2.873, 20.006], [8.928, 9.457, 22.829], [5.404, 1.099, 20.389], [7.178, 5.321, 23.115], [10.68, 6.688, 24.587], [10.676, 1.439, 24.598], [10.47, 5.132, 20.881], [1.927, 9.452, 22.83], [3.508, 1.646, 19.22], [3.591, 5.063, 21.007], [1.927, 7.98, 24.218], [4.095, 8.084, 20.376], [5.29, 4.721, 19.96], [8.929, 4.207, 22.832], [1.819, 9.628, 19.591], [8.9, 3.974, 18.335], [8.644, 1.677, 18.406], [5.068, 8.1, 15.728], [5.435, 1.481, 22.637], [8.928, 6.735, 22.632], [3.675, 9.128, 24.649], [7.189, 10.71, 20.997], [1.812, 6.685, 19.334], [7.145, 3.013, 17.012], [10.018, 5.156, 16.979], [1.928, 2.733, 24.223], [5.832, 8.093, 19.44], [5.427, 7.981, 24.221], [0.566, 2.307, 15.147], [7.392, 0.165, 16.987], [10.68, 5.319, 23.115], [3.678, 6.686, 24.59], [1.932, 6.73, 22.632], [10.676, 9.13, 24.646], [3.678, 10.566, 23.12], [8.978, 6.41, 20.264], [7.177, 6.689, 24.59], [7.178, 9.13, 24.647], [8.929, 1.487, 22.638], [3.721, 0.837, 17.409], [1.93, 4.2, 22.828], [1.215, 4.478, 17.699], [3.679, 3.88, 24.646], [3.679, 5.318, 23.116], [8.927, 7.985, 24.217], [5.429, 2.735, 24.22], [3.68, 1.438, 24.59], [8.911, 9.576, 20.585], [1.924, 1.48, 22.64], [7.581, 7.996, 20.432], [5.168, 10.278, 16.384], [7.178, 10.573, 23.122], [2.045, 4.662, 19.578], [10.272, 8.066, 20.579], [9.495, 6.63, 18.279], [8.928, 2.734, 24.224], [3.952, 6.676, 16.308], [10.488, 0.403, 21.008], [7.182, 1.44, 24.598], [9.616, 10.5, 14.023], [4.043, 2.407, 16.378], [1.963, 1.008, 20.437], [8.584, 0.781, 13.854], [6.233, 8.524, 17.469], [9.304, 4.23, 15.378], [1.148, 2.827, 20.079], [7.288, 0.247, 13.57], [9.272, 2.901, 20.529], [0.786, 6.127, 15.567], [8.167, 2.873, 17.832], [8.674, 0.337, 17.655], [5.889, 6.266, 18.938], [3.707, 10.738, 21.147], [9.822, 0.213, 16.829], [3.132, 4.613, 16.173], [6.221, 9.995, 17.386], [0.654, 8.667, 15.49], [6.429, 7.249, 14.645], [8.578, 2.157, 14.053], [6.226, 1.939, 15.261], [0.395, 8.708, 17.844], [5.552, 10.384, 18.736]]}, "run_times": ["melt and quench of 2 cells with the learned potential PET-MAD, 64 runs (164 atoms): 2,577 to 6,967 s each on 4 vCPUs (AMD EPYC, Intel Xeon).", "r²SCAN relaxation, 128 runs (164 atoms): 108 to 1,309 s each on 16 vCPUs (AMD EPYC, Intel Xeon).", "HSE06 single point, 4 runs (164 atoms): 462 to 639 s each on 16 vCPUs (AMD EPYC)."]}